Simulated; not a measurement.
{"formula": "RbLa2AgS4", "space_group": "Cmcm", "property": "orbital make-up of the electronic states", "method": {"name": "r²SCAN+rVV10, with Löwdin's projections of the states", "program": "our DFT code", "known_error": "In our tests on 61 crystals, our DFT code and VASP agreed within 0.05 eV on a centre and 1 point on a share nine times in ten, but another choice of orbitals often changes a share by 10 to 60% of itself, and typically moves a centre by 0.1 eV, or by 0.3 for an early metal's d and 0.7 for a metal's p."}, "notes": ["Our DFT code projects the states on free atoms' orbitals, made orthogonal by Löwdin's method, and our own script averages over energy, so counts and shares are approximate.", "A shell's centre is the mean energy of the middle 80% of its filled states, over all its element's atoms, and its marks are the means around their 10% and 90% points. Its count includes its share of the bonds, so a formally empty shell has one too.", "Energies are from the valence-band top, and states are counted down to −12 eV, or −17 for Rb 4p, La 5d and S 3p. A shell may have gaps between its marks, so its centre is a mean and needn't be a level. Weight in a distant band can pull a mark far out, and the centre too.", "The shares of the highest filled and the lowest empty state are means over any states that are degenerate with them. Those within 0.3 eV can differ, since a flatter band nearby can outweigh that state.", "The rest of the states lies in shells that aren't named, such as most elements' outer s, or in no orbital, as between the atoms. Most metals' empty p shells aren't projected on, so their neighbours' counts and shares take in part of that weight.", "The d shell of La is wide enough to take in part of the neighbours' states, so its weight in the filled states can be too high.", "The f shell of La is empty in the free atom, so its count is mixed in from other states, and its weight in the filled states depends much on the projection.", "r²SCAN puts the empty f levels of La too low, so their share of the lowest empty states can be too high.", "These states are calculated without spin–orbit coupling, which would split Rb 4p.", "The remaining notes are on the crystal's structure and ground state.", "r²SCAN+rVV10 puts Cu's and Ag's filled d levels too high, so such a compound's gap is typically 0.6 to 1.1 eV too narrow, and can close."], "values": {"filled_shells": {"Rb 4p": {"electrons_per_atom": 6.0, "centre_eV": -10.08, "lower_mark_eV": -10.3, "upper_mark_eV": -10.0}, "Ag 4d": {"electrons_per_atom": 9.8, "centre_eV": -3.42, "lower_mark_eV": -4.2, "upper_mark_eV": -1.1}, "La 5d": {"electrons_per_atom": 1.8, "centre_eV": null, "lower_mark_eV": null, "upper_mark_eV": -1.2}, "La 4f": {"electrons_per_atom": 0.2, "centre_eV": -1.25, "lower_mark_eV": -4.7, "upper_mark_eV": -0.3}, "S 3p": {"electrons_per_atom": 4.9, "centre_eV": -1.86, "lower_mark_eV": -3.8, "upper_mark_eV": -0.6}}, "shares_within_0.3_eV_of_the_valence_band_top_percent": {"S 3p": 68, "Ag 4d": 21, "La 4f": 4, "La 5d": 3, "the rest": 3}, "shares_within_0.3_eV_of_the_conduction_band_bottom_percent": {"La 5d": 76, "La 4f": 9, "S 3p": 8, "Ag 4d": 1, "the rest": 7}, "shares_of_the_highest_filled_state_percent": {"S 3p": 67, "Ag 4d": 24, "La 4f": 4, "La 5d": 3, "the rest": 2}, "shares_of_the_lowest_empty_state_percent": {"La 5d": 77, "S 3p": 8, "La 4f": 5, "Ag 4d": 1, "the rest": 8}}, "structure": {"cell": {"a": 4.242, "b": 14.152, "c": 14.507}, "sites": [["Rb", "4c", 0, 0.1127, 0.25], ["Ag", "4c", 0, 0.8388, 0.25], ["La", "8f", 0, 0.3675, 0.0634], ["S", "4a", 0, 0, 0], ["S", "4c", 0, 0.4373, 0.25], ["S", "8f", 0, 0.2626, 0.6063]], "relaxed_in": "r²SCAN+rVV10", "starting_structure": "a calculated one from the Alexandria database"}, "ground_state": {"method": "r²SCAN+rVV10", "program": "our DFT code", "energy_above_hull_meV_per_atom": 3, "magnetic_order": "none"}, "notes_on_the_results": {"notes": ["Part of La 5d lies far down, among the s bands, which pull its lower mark down to −11.5 eV, and can pull its centre too, which comes out at −3.17 eV, so neither is given as a value.", "The highest energy at which Rb 4p holds most of the states is −9.96 eV, and the next band begins 5.70 eV above that."]}, "run_times": {"this_property": ["Our DFT code, r²SCAN+rVV10 single point with density of states (16 atoms, 108 k-points, 784-point k-mesh for the density of states): 46 s on 16 vCPUs (AMD EPYC)."]}}